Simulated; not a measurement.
{"formula": "K2CeGe2O6", "space_group": "C2/m", "property": "electric field gradients and quadrupole couplings", "method": {"name": "r²SCAN+U (U = 1 eV on Ce)", "program": "dft", "known_error": "In our tests on 74 crystals, none a known magnet or with a U, 83 quadrupole couplings lay typically 10% from the measured ones, but small ones can be far off, and in four salts with nearly degenerate d orbitals Fe's Mössbauer splittings were mostly 1.6 to 3 times too large."}, "notes": ["The gradients are for atoms at rest. Vzz is the tensor's principal value of largest size. A coupling is the size of eQVzz/h, for the isotope's tabulated quadrupole moment Q (Stone, IAEA, INDC(NDS)-0833, 2021). A site's number counts its element's sites in the structure's order.", "Spin–orbit coupling is left out, which can move the gradients at and beside Ce. In our tests it moved some heavy elements' by next to nothing, and Bi's in Bi₂Se₃ by over half.", "The remaining notes are on the crystal's structure and ground state.", "In our tests on UO₂, CeO₂ and CeF₃, the gap in r²SCAN+U was about 1 to 3 eV too narrow (against the measured gaps in Chen and Kaltsoyannis, J. Phys. Chem. C 126, 11426, 2022; Lukens et al., Chemical Science, 2023; and Itoh et al., Journal of Luminescence, 2009)."], "caution": "Some of these results are doubtful; see the notes after them.", "values": {"sites": {"K": {"Vzz_1e21_V_per_m2": -1.0, "asymmetry": 0.3, "Vzz_axis": "at 56° to its shortest bond (to O)", "isotope": "39K", "quadrupole_coupling_size_MHz": 1.46, "highest_NQR_line_MHz": 0.739}, "Ce": {"Vzz_1e21_V_per_m2": -3.81, "asymmetry": 0.92}, "Ge": {"Vzz_1e21_V_per_m2": -2.67, "asymmetry": 0.27, "isotope": "73Ge", "quadrupole_coupling_size_MHz": 12.7, "highest_NQR_line_MHz": 2.1}, "O1": {"Vzz_1e21_V_per_m2": 8.14, "asymmetry": 0.03, "isotope": "17O", "quadrupole_coupling_size_MHz": 5.04, "highest_NQR_line_MHz": 1.51}, "O2": {"Vzz_1e21_V_per_m2": 7.72, "asymmetry": 0.1, "isotope": "17O", "quadrupole_coupling_size_MHz": 4.78, "highest_NQR_line_MHz": 1.43}}}, "structure": {"cell": {"a": 10.193, "b": 5.999, "c": 7.026, "beta": 122.43}, "sites": [["K", "4i", 0.2078, 0, 0.686], ["Ce", "2a", 0, 0, 0], ["Ge", "4i", 0.458, 0, 0.3034], ["O", "4i", 0.2541, 0, 0.1278], ["O", "8j", 0.0365, 0.2595, 0.2556]], "relaxed_in": "r²SCAN+U (U = 1 eV on Ce)", "starting_structure": "a calculated one from the Alexandria database"}, "ground_state": {"method": "r²SCAN+U", "program": "dft", "energy_above_hull_meV_per_atom": 25, "magnetic_order": "none"}, "notes_on_the_results": {"notes": ["Where the asymmetry is near 1, Vzz's sign and axis say little."]}, "run_times": {"this_property": ["r²SCAN+U single point with electric field gradients (11 atoms, 216 k-points): 49 s on 4 vCPUs (Intel Xeon)."]}}